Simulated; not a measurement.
{"formula": "Zn3Sb2", "space_group": "P-42_1m", "property": "plasma frequency and Fermi velocity", "method": {"name": "r²SCAN", "program": "The DFT code and BoltzTraP2 26.3.1", "known_error": "In our tests on 28 metals, its plasma frequencies missed the measured ones by 13% in the median and were mostly too high, most of all in the magnets Fe and FeSn, at 1.7 and 2.6 times the measured."}, "notes": ["BoltzTraP2 interpolated the bands from 231 irreducible k-points. The sums over the Fermi surface are at 300 K, without spin–orbit coupling. The plasma frequency is Drude's, unscreened. All electrons are taken to have one mean free path λ, which isn't calculated. Correlations that make electrons heavier are left out."], "caution": "Some of these results are doubtful; see the notes after them.", "values": {"plasma_frequency_eV": 0.81, "rms_fermi_velocity_1e5_m_per_s": 3.53, "resistivity_times_mean_free_path_1e-16_ohm_m2": 273, "lowest_plasma_frequency_eV": 0.71, "highest_plasma_frequency_eV": 0.86, "resistivity_times_mean_free_path_along_best_axis_1e-16_ohm_m2": 247, "resistivity_times_mean_free_path_along_worst_axis_1e-16_ohm_m2": 345}, "structure": {"cell": {"a": 7.021, "c": 4.727}, "sites": [["Zn", "2a", 0, 0, 0], ["Zn", "4e", 0.1341, 0.6341, 0.2406], ["Sb", "4e", 0.2604, 0.7604, 0.7292]], "relaxed_in": "r²SCAN", "starting_structure": "a calculated one from the Open Quantum Materials Database"}, "ground_state": {"method": "r²SCAN", "program": "dft", "energy_above_hull_meV_per_atom": 10, "magnetic_order": "none"}, "notes_on_the_results": {"notes": ["The plasma frequency is 0.86 eV in the ab plane and 0.71 along c, with a root mean square of 0.81. On their own k-mesh, these sums have 0.047 states per eV and atom at the Fermi level.", "The resistivity times λ is 247 × 10⁻¹⁶ Ω m² in the ab plane and 345 along c, with a harmonic mean of 273.", "In this method it has few carriers, whose number rests on a slight overlap of the bands, so these figures are only rough.", "The remaining notes are on the crystal's structure and ground state.", "Another structure of this formula, one from OQMD in space group C2/m, lies 6 meV per atom below the crystal."]}, "run_times": {"this_property": ["r²SCAN single point with band energies (10 atoms, 180 k-points, bands at 42 k-points): 23 s on 4 vCPUs (AMD EPYC).", "r²SCAN single point with band energies, 4 runs (10 atoms, 180 k-points): from 13 s (bands at 100 k-points) to 26 s (bands at 320 k-points) on 16 vCPUs (AMD EPYC), summing to 75 s.", "BoltzTraP2, band interpolation and Boltzmann transport, 3 runs (10 atoms, 4 bands): from 4 s (42 irreducible k-points) to 4 s (231 irreducible k-points) on 4 vCPUs (AMD EPYC), summing to 12 s.", "Together these used 22 vCPU-minutes."]}}